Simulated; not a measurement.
{"formula": "Rb2La2CeO6", "space_group": "C2/m", "property": "refractive index and optical absorption", "method": {"name": "r²SCAN by independent particles, moved to HSE06's gap, without excitons, local fields, phonons or spin–orbit coupling", "program": "dft", "known_error": "In our tests on 54 crystals with direct gaps over 1.2 eV, it missed the refractive index measured below the gap by 3% on average, while Abbe numbers were about a quarter too high, and absorption near the edge was often only half the measured."}, "notes": ["The onsets share the error of HSE06's gap. In our three tests on gaps that end in an empty f level, HSE06 without spin–orbit coupling lay 0 to 1.1 eV above the measured optical gap.", "Coordinates of k are in the reciprocal axes of the conventional cell.", "The remaining notes are on the crystal's structure and ground state.", "The gap in r²SCAN is typically 20 to 30% too narrow, by our tests."], "caution": "Some of these results are doubtful; see the notes after them.", "values": {"refractive_index_at_long_wavelengths": 1.8, "electronic_permittivity": 3.25, "refractive_index_at_589_nm": 1.84, "refractive_index_at_589_nm_by_polarisation": {"perpendicular to the ab plane": 1.74, "along b": 1.89, "along a": 1.89}, "birefringence_at_long_wavelengths": 0.137, "birefringence_at_589_nm": 0.151, "abbe_number": 33, "onset_of_direct_absorption_at_1_per_μm_eV": 4.58, "onset_above_band_gap_eV": 0.26, "onset_of_direct_absorption_at_10_per_μm_eV": 4.72, "direct_absorption_at_589_nm_per_μm": 0, "efficiency_of_an_ideal_solar_cell_0.5_μm_thick_by_direct_absorption_percent": 0.0}, "structure": {"cell": {"a": 6.385, "b": 10.98, "c": 6.902, "beta": 107.22}, "sites": [["Rb", "4g", 0, 0.1661, 0], ["La", "4h", 0, 0.3347, 0.5], ["Ce", "2c", 0, 0, 0.5], ["O", "4i", 0.2491, 0, 0.3313], ["O", "8j", 0.2075, 0.1625, 0.6663]], "relaxed_in": "r²SCAN", "starting_structure": "a calculated one from the Alexandria database"}, "ground_state": {"method": "r²SCAN", "program": "dft", "energy_above_hull_meV_per_atom": 40, "magnetic_order": "none"}, "notes_on_the_results": {"notes": ["Every transition is moved up by 1.64 eV, which makes the least direct gap 4.36 eV, as in HSE06. The band gap in HSE06 is 4.32 eV, and without phonons nothing is absorbed between the two.", "The transition across r²SCAN's least direct gap, at the zone-boundary point k = (0, 1, 0), is forbidden or nearly so: its Kane energy 2|p|²/m is under 0.01 eV. No transition at that point up to 3.0 eV higher has a mean Kane energy of 1 eV.", "Some polarisation reaches 1 per μm at 4.50 eV, and at 4.67 eV all of them do, a spread of 0.17 eV. The first polarisation lies along b and the last along c, 90° apart. In between, the strongest absorption falls back to 1.1 per μm, at 4.56 eV.", "Up to 11 eV, the mean ε₂, smoothed by 0.1 eV, has peaks of 1.4 at 5.5 eV and 3.1 at 8.9 eV.", "r²SCAN misplaces the f levels of La and Ce, so the transitions from or to them are unreliable.", "Spin–orbit coupling, which is left out, narrows the least direct gap by 0.15 eV, and may move the onsets by as much."]}, "run_times": {"this_property": ["HSE06 single point with band energies (11 atoms, 45 k-points, bands at 6 k-points): 2.0 min on 16 vCPUs (Intel Xeon).", "r²SCAN single point with independent-particle optics (11 atoms, 84 k-points, 125 bands, k·p interpolation between the k-points): 2.0 min on 4 vCPUs (Intel Xeon).", "r²SCAN single point with independent-particle optics (11 atoms, 84 k-points, 1 k-point for the optics, 57 empty bands): 49 s on 4 vCPUs (Intel Xeon).", "Together these used 44 vCPU-minutes."]}}